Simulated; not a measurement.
{"formula": "GaSnBiTe", "space_group": "R3m", "property": "orbital make-up of the electronic states", "method": {"name": "r²SCAN+rVV10, with Löwdin's projections of the states", "program": "our DFT code", "known_error": "In our tests on 61 crystals, our DFT code and VASP agreed within 0.05 eV on a centre and 1 point on a share nine times in ten, but another choice of orbitals often changes a share by 10 to 60% of itself, and typically moves a centre by 0.1 eV, or by 0.3 for an early metal's d and 0.7 for a metal's p."}, "notes": ["Our DFT code projects the states on free atoms' orbitals, made orthogonal by Löwdin's method, and our own script averages over energy, so counts and shares are approximate.", "A shell's centre is the mean energy of the middle 80% of its filled states, over all its element's atoms, and its marks are the means around their 10% and 90% points. Its count includes its share of the bonds, so a formally empty shell has one too.", "Energies are from the Fermi level, and states are counted down to −17 eV. A shell may have gaps between its marks, so its centre is a mean and needn't be a level. Weight in a distant band can pull a mark far out, and the centre too.", "Densities of states are of both spins, and are converged to about 5%, except beside narrow peaks and in dips. Those at the Fermi level are averaged over about 0.1 eV, so beside a steep edge they take in its tail.", "The rest of the states lies in shells that aren't named, such as most elements' outer s, or in no orbital, as between the atoms.", "These states are calculated without spin–orbit coupling, which would split Bi 6p, Sn 5p and Te 5p."], "caution": "The crystal's structure or ground state is in some doubt; see the notes after the results.", "structure": {"cell": {"a": 4.295, "c": 25.515}, "sites": [["Ga", "3a", 0, 0, 0], ["Sn", "3a", 0, 0, 0.1021], ["Bi", "3a", 0, 0, 0.8254], ["Te", "3a", 0, 0, 0.2878]], "relaxed_in": "r²SCAN+rVV10", "starting_structure": "a calculated one from the Alexandria database"}, "values": {"filled_shells": {"Ga 4s": {"electrons_per_atom": 1.2, "centre_eV": -7.14, "lower_mark_eV": -11.2, "upper_mark_eV": -3.6}, "Ga 4p": {"electrons_per_atom": 1.9, "centre_eV": null, "lower_mark_eV": null, "upper_mark_eV": -2.0}, "Sn 5s": {"electrons_per_atom": 1.4, "centre_eV": -7.6, "lower_mark_eV": -11.5, "upper_mark_eV": -4.8}, "Sn 5p": {"electrons_per_atom": 2.5, "centre_eV": null, "lower_mark_eV": null, "upper_mark_eV": -1.0}, "Bi 6s": {"electrons_per_atom": 1.8, "centre_eV": -10.78, "lower_mark_eV": -12.1, "upper_mark_eV": -5.2}, "Bi 6p": {"electrons_per_atom": 3.2, "centre_eV": -2.5, "lower_mark_eV": -6.3, "upper_mark_eV": -0.9}, "Te 5s": {"electrons_per_atom": 1.7, "centre_eV": -11.89, "lower_mark_eV": -12.7, "upper_mark_eV": -7.8}, "Te 5p": {"electrons_per_atom": 4.2, "centre_eV": -3.34, "lower_mark_eV": -6.3, "upper_mark_eV": -1.6}}, "states_at_the_fermi_level_per_eV_per_atom": 0.042, "mean_states_per_eV_per_atom_in_ranges_from_the_fermi_level": {"−1.5 to 0 eV": 0.3, "−0.3 to 0 eV": 0.089, "0 to 0.3 eV": 0.042, "0 to 1.5 eV": 0.34}, "shares_at_the_fermi_level_percent": {"Bi 6p": 30, "Te 5p": 25, "Sn 5p": 15, "Ga 4s": 13, "Sn 5s": 7, "Ga 4p": 4, "Bi 6s": 1, "Te 5s": 1, "the rest": 4}, "states_at_the_fermi_level_per_eV_per_atom_of_its_element": {"Ga 4s": 0.022, "Ga 4p": 0.006, "Sn 5s": 0.011, "Sn 5p": 0.026, "Bi 6s": 0.002, "Bi 6p": 0.051, "Te 5s": 0.002, "Te 5p": 0.041}}, "ground_state": {"method": "r²SCAN+rVV10", "program": "our DFT code", "energy_above_hull_meV_per_atom": 78, "magnetic_order": "none"}, "notes_on_the_results": {"notes": ["Part of Ga 4p lies far down, among the s bands, which pull its lower mark down to −11.9 eV, and can pull its centre too, which comes out at −4.75 eV, so neither is given as a value.", "Part of Sn 5p lies far down, among the s bands, which pull its lower mark down to −9.5 eV, and can pull its centre too, which comes out at −3.01 eV, so neither is given as a value.", "Within 1.5 eV of the Fermi level the density of states, per eV and atom and averaged over about 0.1 eV, is highest (0.86) at +1.30 eV. Within 1.5 eV of the Fermi level it is lowest (0.030) at +0.05 eV.", "The remaining notes are on the crystal's structure and ground state.", "The ground state's bands, in r²SCAN+rVV10, touch or overlap only slightly, and that functional can close a real gap.", "Spin–orbit coupling takes the ground state's density of states at the Fermi level from 0.04 to 0.11 per eV per atom."]}, "run_times": {"this_property": ["Our DFT code, r²SCAN+rVV10 single point with density of states (4 atoms, 8×8×8 k-mesh, 18×18×18 k-mesh for the density of states): 29 s on 16 vCPUs (AMD EPYC)."]}}